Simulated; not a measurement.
{"formula": "CaPb2I6", "space_group": "R-3m", "property": "electric field gradients and quadrupole couplings", "method": {"name": "r²SCAN+rVV10", "program": "dft", "known_error": "In our tests on 74 crystals, 83 quadrupole couplings of various elements lay typically 10% from the measured ones, and within 25% four times in five, though small ones can be far off."}, "notes": ["The gradients are for atoms at rest. Vzz is the tensor's principal value of largest size. A coupling is the size of eQVzz/h, for the isotope's tabulated quadrupole moment Q (Stone, IAEA, INDC(NDS)-0833, 2021). A site's number counts its element's sites in the structure's order.", "Spin–orbit coupling is left out, which can move the gradients at and beside Pb and I. In our tests it moved some heavy elements' by next to nothing, and Bi's in Bi₂Se₃ by over half.", "We haven't compared a gradient at Pb with measurement, so the known error doesn't cover it.", "The remaining notes are on the crystal's structure and ground state.", "Without spin–orbit coupling, the gap in r²SCAN+rVV10 of a halide of Tl or Pb is typically about 10% too narrow.", "With spin–orbit coupling a gap in r²SCAN+rVV10 is usually too narrow, so it needn't be nearer the real one than the gap without."], "structure": {"cell": {"a": 4.529, "c": 63.448}, "sites": [["Ca", "3a", 0, 0, 0], ["Pb", "6c", 0, 0, 0.444], ["I", "6c", 0, 0, 0.0808], ["I", "6c", 0, 0, 0.1927], ["I", "6c", 0, 0, 0.3059]], "relaxed_in": "r²SCAN+rVV10", "starting_structure": "a calculated one, made by putting other elements into a structure from the Materials Project or the Crystallography Open Database and relaxing it with the learned potential PET-OMat"}, "values": {"sites": {"Ca": {"Vzz_1e21_V_per_m2": 0.37, "asymmetry": 0.0, "isotope": "43Ca", "quadrupole_coupling_size_MHz": 0.365, "highest_NQR_line_MHz": 0.078}, "Pb": {"Vzz_1e21_V_per_m2": 1.05, "asymmetry": 0.0}, "I1": {"Vzz_1e21_V_per_m2": 2.19, "asymmetry": 0.0, "Vzz_axis": "along c", "isotope": "127I", "quadrupole_coupling_size_MHz": 36.4, "highest_NQR_line_MHz": 10.9}, "I2": {"Vzz_1e21_V_per_m2": 2.22, "asymmetry": 0.0, "Vzz_axis": "along c", "isotope": "127I", "quadrupole_coupling_size_MHz": 36.9, "highest_NQR_line_MHz": 11.1}, "I3": {"Vzz_1e21_V_per_m2": -3.34, "asymmetry": 0.0, "Vzz_axis": "along c", "isotope": "127I", "quadrupole_coupling_size_MHz": 55.5, "highest_NQR_line_MHz": 16.7}}}, "ground_state": {"method": "r²SCAN+rVV10", "program": "dft", "energy_above_hull_meV_per_atom": 2, "magnetic_order": "none"}, "notes_on_the_results": {"notes": ["By Löwdin's projections, I1's p orbital along the axis of Vzz holds 1.75 electrons, and the two across it 1.75 each on average; I2's p orbital along the axis of Vzz holds 1.75 electrons, and the two across it 1.75 each on average; I3's p orbital along the axis of Vzz holds 1.82 electrons, and the two across it 1.80 each on average. These counts move charge from anions to cations, so they compare only between sites with like neighbours, and to about 0.03 electron. In our tests an imbalance of under 0.2 electron followed the gradient poorly."]}, "run_times": {"this_property": ["r²SCAN+rVV10 single point with electric field gradients (9 atoms, 128 k-points): 34 s on 4 vCPUs (Intel Xeon).", "r²SCAN+rVV10 single point (9 atoms, 128 k-points): 36 s on 4 vCPUs (Intel Xeon).", "Together these used 4.7 vCPU-minutes."]}}